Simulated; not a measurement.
{"formula": "Ga2O3", "space_group": "C2/m", "property": "point defect", "of": {"defect": "Pr on Ga's site", "site": ["Ga", "4i", 0.3413, 0, 0.1855]}, "method": {"name": "r²SCAN supercell at one k-point, searched from several starting structures in PBEsol, corrected for its size, and set against HSE06's band edges, with the energies of the states that are stable or nearly so from a larger supercell of 160 atoms, with the 4f electrons of Pr held in the core, as many as Pr³⁺ has", "program": "VASP 6.6.1, with our DFT code for the band edges and the permittivity, and pydefect 0.10.1 for the correction", "known_error": "This sort of defect wasn't checked systematically, but donors' levels deeper than 0.1 eV were 0.4 eV from measured ones on average, and anion vacancies' 0.6 eV; any level at which the 4f shell of Pr gains or loses an electron is missing, and so is any charge that needs one; formation energies were 0.5 eV off for Schottky and Frenkel pairs, nearly all in halides, and a like calculation of neutral oxygen vacancies was 0.8 eV off; those tests had no larger supercell."}, "notes": ["The 4f electrons of Pr are held in the core, so any band edge, level or trapping that they would bring is left out.", "O₂ is taken as no richer than at 1000 K and 1 bar, and all else is at 0 K.", "An electron that might trap itself beside it wasn't sought. Only the nearest neighbours are listed, so longer bonds may be left out. An element's sites are numbered in the order in which the structure lists them. HSE06 often makes so wide a gap too narrow, by a few tenths of an eV or, in the widest, by over 2 eV, so levels may lie further from one edge or both than is given, and one just inside the true gap may be missed. The edges' error also passes into the formation energies of charged states, and of those with a shallow or localised carrier.", "The remaining notes are on the crystal's structure and ground state.", "The gap in r²SCAN is typically 20 to 30% too narrow, by our tests."], "caution": "Some of these results are doubtful; see the notes after them.", "structure": {"cell": {"a": 12.255, "b": 3.039, "c": 5.808, "beta": 103.81}, "sites": [["Ga", "4i", 0.0905, 0, 0.2948], ["Ga", "4i", 0.3413, 0, 0.1855], ["O", "4i", 0.1642, 0, 0.6092], ["O", "4i", 0.1733, 0, 0.0635], ["O", "4i", 0.4963, 0, 0.7562]], "relaxed_in": "r²SCAN", "starting_structure": "a measured one from the Crystallography Open Database"}, "values": {"host_band_gap_eV": 4.18, "stable_charges": [0], "transition_levels": [], "formation_energy_with_fermi_level_at_valence_band_top_eV": {"0": 2.36}, "formation_energy_with_fermi_level_in_mid_gap_eV": 2.36, "growth_for_these_energies": {"favours_the_defect": "most", "chemical_potentials_from_elements_at_0_K_eV": {"Pr": -4.37, "Ga": -0.18}, "in_equilibrium_with": ["solid Pr₃Ga₅O₁₂ from the Materials Project"]}}, "ground_state": {"method": "r²SCAN", "program": "our DFT code", "energy_above_hull_meV_per_atom": 0, "magnetic_order": "none"}, "notes_on_the_results": {"notes": ["Charges from +2 to −2 were calculated, in a supercell of 80 atoms whose images lie 9.5 Å apart. There, at one mean-value k-point, away from Γ, VASP relaxed 72 defect structures with PBEsol, and then, with r²SCAN, the best at each charge that the defect held. A relaxation stops, often at its first step in the second functional, once it is predicted to gain under 4 meV more in the first or 8 meV in the second, and that gain is counted. One that runs out of steps may have up to 50 meV left. The size correction (after Kumagai and Oba) uses a static permittivity of 10.0 to 12.4 by axis. Each of two sites of Ga had its own search through the charges. The numbers here are for the site Ga2, on which the defect costs least in r²SCAN, to within 0.1 eV, in mid-gap.", "Aligned by the mean electrostatic potential, HSE06's valence-band top lies 0.85 eV below r²SCAN's, and its conduction-band bottom 0.33 eV above r²SCAN's, whose gap is 3.00 eV with the supercell's settings. Unless it is said below, a deep level stays put while those edges move, so its depth changes by that edge's shift.", "With r²SCAN, VASP also relaxed the states that are stable or nearly so in a larger supercell, of 160 atoms whose images lie 12.2 Å apart, and corrected them likewise. That changed their energies by 0.00 eV at +1 with the hole trapped and −0.04 eV at 0. The results include those changes, while the structures, the relaxation that follows a capture and any other state's energy are the first cell's. Counting from the valence-band top, the first cell alone gave (+1/0) at 0.83 eV. Not all of that is settled.", "At a charge of 0, it has 6 O at 2.23 to 2.44 Å, where Ga had 6 O at 1.94 to 2.08 Å, and lies 0.4 Å off the site. At a charge of +1 the defect has the localised hole. It is shared by two O, which close from 2.75 to 2.41 Å and hold 50% and 32% of its orbital.", "The following capture's numbers are only for information, and aren't settled, since the energy of one of its two charges isn't. At a charge of +1 the defect can capture an electron from the conduction-band bottom, which frees 3.39 eV. The atoms then move, by 2.5 amu^½ Å in mass-weighted distance, and give 1.12 eV to phonons, so the emission peaks at 2.27 eV. Of that relaxation, 0.35 eV is the correction for the cell's size, mostly for the ions' polarisation beyond it. The motion and its forces are only those within the cell. By the forces that set off that motion, the phonons' mean energy is 58 meV, and so the Huang–Rhys factor is 19. That makes the band 0.60 eV wide at half its height in the cold, and 0.67 eV at 300 K. The two states' parabolas cross 1.1 eV up, which is the classical barrier to capture without light. Any error in HSE06's gap passes into these energies.", "The levels on the other site are only for information, and are from r²SCAN's energies in the first supercell, counted from HSE06's valence-band top. On Ga1 it costs 0.49 eV more in mid-gap, and has (+3/+1) unsettled at 0.14 eV; (+1/0) at 0.95 eV, though not all of that is settled.", "A hole traps itself beside it by 0.79 eV, and in the perfect crystal by 0.67 eV, so the defect hardly binds it, and the energy and levels at a charge of +1 aren't counted.", "These numbers aren't settled, and are only for information. With the Fermi level at the valence-band top, the formation energy came out at 2.44 eV at a charge of +2 and 1.57 eV at +1. A localised carrier's energy is from an orbital of the distorted cell without it, and moves with its band edge from r²SCAN to HSE06. Counted from the valence-band top, the runs put the level (+1/0) at 0.79 eV."]}, "run_times": {"this_property": ["Our DFT code, r²SCAN single point (10 atoms, 96 k-points): 14 s on 4 vCPUs (Intel Xeon).", "Our DFT code, HSE06 single point with band energies (10 atoms, 72 k-points, bands at 5 k-points): 32 s on 16 vCPUs (Intel Xeon).", "Our DFT code, r²SCAN single point with band energies (10 atoms, 200 k-points, bands at 4 k-points): 5 s on 4 vCPUs (Intel Xeon).", "Our DFT code, r²SCAN DFPT Γ-point phonons, permittivity and Born charges with their ground state (10 atoms, 96 k-points, further k-points of its own for the field's response): 20 s on 16 vCPUs (Intel Xeon).", "pydefect, finite-size charge corrections, 85 runs: 2 to 5 s each on 4 vCPUs, summing to 3.7 min.", "Its runs, timed or not, include those on the perfect crystal, and any on an element, but not those behind its hull of competing phases."]}}